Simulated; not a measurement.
{"material": "Fm-3m CoSi₂(110) on Pnma GeSe(001)", "family": "metals on semiconductors and insulators", "design": {"substrate": "GeSe", "film": "CoSi2", "fit": 1}, "method": "One abrupt interface between two stoichiometric slabs in vacuum, at 0 K, with the film strained to the substrate. Indices are on the axes of each space group's standard setting. Each crystal was relaxed beforehand in r²SCAN+rVV10 in VASP. The learned potential PET-MAD ranked its faces and endings, and with D3 chose the arrangement, and but for magnetic metals and some other magnets set the film's thinning and inner displacements and each slab's far face, which DFT holds as they are. r²SCAN+rVV10 in our DFT code (PAW, 480 eV, dipole correction) relaxed up to 6 Å on each side of the interface, and the same atoms of each slab alone, for up to three pairs of endings. The values are those of the pair with the highest work of separation less the cost of its two cuts, which is the potential's less what the bare slabs gain in DFT. Band edges are those of the unstrained bulk crystals in HSE06, plus any spin–orbit shift from r²SCAN in VASP, lined up by the atoms' potentials in each slab's middle, and followed to the interface along any field there.", "check_against_measurements": {"summary": "The barriers were compared with published measurements on 249 pairs, whatever face was measured and with a pair's two barriers related by its measured gap, and were 0.45 eV off for electrons and 0.53 for holes (root mean square), with the largest misses on wide gaps. Their differences between two substrates under one metal beat predicting none, though for electrons only narrowly without the gaps of over 5 eV, but those between two metals on one substrate didn't: they were 0.44 eV off against 0.38, though 70% of those measured at 0.2 eV or more had the right sign. The works were compared with those of 62 pairs, mostly from liquid drops on ceramics or glass and then raised by 28% (the median by which the solid metals' calculated surface energies exceed their liquids' measured surface tensions), and were 0.76 J/m² too high on average, most of all on nitrides, SiC and diamond, and their differences were worse than predicting none (1.04 against 0.54 J/m²). The dipole is unchecked. Where two metals' barriers were calculated to differ by 0.65 eV or more, the measured difference was typically a third of that, so a ranking of metals is the calculation's, and may not hold in real contacts. The 25 electron barriers that were calculated at 0.6 eV or less, with 1.5 eV or more for holes, were 0.5 eV too low on average. About a fifth of the library was added after this comparison: most of its magnets, ordered alloys and semimetals, every crystal of over 24 atoms, and those with Pr, Nd or a noble gas. Eleven electron barriers with those metals, seven of them Cr's, were then 0.77 eV off, or 0.43 without Cr on BN, which was 2.2 eV too low. Three more were stopped unfinished.", "properties": {"electron barrier": {"bar": "missed, with an error in a change of substrate of 0.63 eV, against a bar of 0.40 and 1.31 for predicting no change", "least_change_taken_as_resolved": "0.65 eV"}, "hole barrier": {"bar": "missed, with an error in a change of substrate of 0.80 eV, against a bar of 0.40 and 1.71 for predicting no change", "least_change_taken_as_resolved": "0.8 eV"}}, "failed": {"a barrier's change between two metals on one substrate": "an error of 0.44 eV, against a bar of 0.40 and 0.38 for predicting no change", "work of separation": "an error in a change of 1.04 J/m², against a bar of 0.45 and 0.54 for predicting no change"}}, "known_limit": "Against measurements of liquid metals on crystals with a gap, this method's works of separation did worse than predicting no change. They are those of ideal, clean faces, and can be many times the measured ones, above all on diamond, SiC and nitrides.", "warnings": ["Nothing tests how far the two crystals would react in time, or whether this interface could be grown. Other faces, endings or oxygen contents can give very different values."], "caution": "Some of these results are doubtful; see the notes after them.", "substrate": {"formula": "GeSe", "space_group": "Pnma", "lattice_lengths_A": [10.904, 3.785, 4.571], "face": "(001)", "cells_in_the_ending": 1, "outer_planes_before_relaxing": "Ge, Se₂ at 1.8 Å, Ge at 2.3 Å", "on_the_relaxed_bare_face": "each element's outermost atom lies at a depth of 0.0 Å for Ge and 1.2 Å for Se", "hse06_gap_eV": 1.33, "r2scan_rvv10_gap_without_spin_orbit_coupling_eV": 1.04, "spin_orbit_coupling_included": true, "bare_ionisation_energy_eV": 4.86, "bare_electron_affinity_eV": 3.53}, "film": {"formula": "CoSi2", "space_group": "Fm-3m", "lattice_lengths_A": [5.308, 5.308, 5.308], "face": "(110)", "cells_in_the_ending": 1, "outer_planes_before_relaxing": "CoSi₂, CoSi₂ at 1.9 Å", "on_the_relaxed_bare_face": "each element's outermost atom lies at a depth of 0.0 Å for Co and 0.1 Å for Si", "note": "The lattice lengths are the unstrained crystal's, and the bare levels the strained film's.", "bare_work_function_eV": 4.99}, "fit": "2 cells of CoSi₂(110) on 1 of GeSe(001), with [1-10] along [010], in 41.3 Å² and 82 atoms; the film is strained by +2.7% and +0.9% in the plane and −1.9% along its normal", "values": {"electron_barrier_eV": 0.76, "hole_barrier_eV": 0.57, "work_of_separation_J_per_m2": 0.97, "shortest_distance_across_A": 2.25, "interface_dipole_eV": 0.7}, "standard_errors": {}, "definitions": {"electron_barrier_eV": "The substrate's conduction edge less the Fermi level.", "hole_barrier_eV": "The Fermi level less the substrate's valence edge.", "work_of_separation_J_per_m2": "The energy to part the interface into two relaxed slabs, with the film still strained.", "shortest_distance_across_A": "The shortest distance between an atom of the substrate and one of the film.", "interface_dipole_eV": "How far joining raises the film's levels against the substrate's, from where a common vacuum level puts them."}, "search": ["the learned potential PET-MAD, with D3's dispersion, relaxed 32 placings, and has a work of separation of 0.92 J/m² for this one", "GeSe ends, before relaxing and in one cell of its face, in Ge, Se₂ at 1.8 Å, Ge at 2.3 Å", "CoSi₂ ends, before relaxing and in one cell of its face, in CoSi₂, CoSi₂ at 1.9 Å"], "other_endings": [], "bonding": "shortest distance across 2.25 Å (Co–Ge, the film's atom first); contacts within 1.17 times their covalent radii and 0.7 Å of both atoms' shortest: Co–Ge 2.4 per nm² at 2.25 Å, Co–Se 2.4 per nm² at 2.44 Å", "structure": {"cell_A": [[3.785, 0.0, 0.0], [0.0, 10.904, 0.0], [0.0, 0.0, 50.4]], "symbols": "Ge Se Se Ge Ge Se Se Ge Ge Se Se Ge Ge Se Se Ge Ge Se Se Ge Ge Se Se Ge Ge Se Se Ge Ge Se Se Ge Ge Se Se Ge Ge Se Se Ge Co Si Si Co Si Si Co Si Si Co Si Si Co Si Si Co Si Si Co Si Si Co Si Si Co Si Si Co Si Si Co Si Si Co Si Si Co Si Si Co Si Si", "substrate_atoms": 40, "positions_from_the_learned_potential_A": [[2.84, 0.51, 7.51], [0.95, 1.53, 8.87], [2.84, 9.2, 8.79], [0.94, 4.1, 9.33], [0.94, 9.58, 10.47], [2.84, 3.81, 11.0], [0.95, 7.09, 11.08], [2.84, 1.29, 11.65], [2.84, 6.82, 12.78], [0.95, 1.61, 13.34], [2.84, 9.29, 13.44], [0.95, 4.11, 13.92], [0.95, 9.56, 15.15], [2.84, 3.84, 15.63], [0.95, 7.06, 15.73], [2.84, 1.34, 16.21], [2.84, 6.8, 17.43], [0.95, 1.61, 17.91], [2.84, 9.29, 18.02], [0.95, 4.11, 18.49], [0.95, 9.56, 19.72], [2.84, 3.84, 20.2], [0.95, 7.06, 20.3], [2.84, 1.34, 20.78], [2.84, 6.8, 22.0], [0.95, 1.61, 22.48], [2.84, 9.29, 22.59], [0.95, 4.11, 23.07], [0.95, 9.56, 24.29], [2.84, 3.84, 24.77], [0.95, 7.07, 24.69], [2.84, 1.31, 25.44], [2.84, 6.74, 26.35], [0.95, 1.37, 27.23], [2.84, 9.24, 27.14], [0.95, 3.76, 27.84], [0.95, 9.2, 28.87], [2.84, 3.62, 29.71], [0.95, 6.69, 28.58], [2.84, 6.17, 30.17], [2.83, 7.7, 42.89], [0.94, 6.46, 42.85], [0.94, 3.5, 42.84], [0.94, 4.98, 41.12], [2.84, 3.64, 41.11], [2.84, 6.32, 41.11], [2.84, 7.7, 39.27], [0.94, 6.37, 39.26], [0.94, 3.59, 39.26], [0.94, 4.98, 37.44], [2.84, 3.64, 37.44], [2.84, 6.31, 37.44], [2.84, 7.81, 35.61], [0.94, 6.53, 35.7], [0.95, 3.41, 35.71], [0.94, 4.95, 34.08], [2.84, 3.63, 33.87], [2.84, 6.29, 33.93], [2.83, 7.49, 32.0], [0.94, 6.21, 32.19], [0.94, 3.75, 32.17], [2.83, 2.25, 42.89], [0.94, 1.0, 42.85], [0.94, 8.95, 42.84], [0.94, 10.43, 41.12], [2.84, 9.09, 41.11], [2.84, 0.87, 41.11], [2.84, 2.25, 39.27], [0.94, 0.91, 39.26], [0.94, 9.04, 39.26], [0.94, 10.43, 37.44], [2.84, 9.09, 37.44], [2.84, 0.86, 37.44], [2.84, 2.15, 35.59], [0.95, 0.83, 35.54], [0.94, 9.14, 35.53], [0.94, 10.47, 33.51], [2.84, 9.09, 33.68], [2.84, 0.94, 33.63], [2.83, 2.49, 31.82], [0.94, 1.16, 31.91], [0.94, 8.8, 31.95]], "relaxed_positions_A": [[2.84, 0.51, 7.51], [0.95, 1.53, 8.87], [2.84, 9.2, 8.79], [0.94, 4.1, 9.33], [0.94, 9.58, 10.47], [2.84, 3.81, 11.0], [0.95, 7.09, 11.08], [2.84, 1.29, 11.65], [2.84, 6.82, 12.78], [0.95, 1.61, 13.34], [2.84, 9.29, 13.44], [0.95, 4.11, 13.92], [0.95, 9.56, 15.15], [2.84, 3.84, 15.63], [0.95, 7.06, 15.73], [2.84, 1.34, 16.21], [2.84, 6.8, 17.43], [0.95, 1.61, 17.91], [2.84, 9.29, 18.02], [0.95, 4.11, 18.49], [0.95, 9.56, 19.72], [2.84, 3.84, 20.2], [0.95, 7.06, 20.3], [2.84, 1.34, 20.78], [2.84, 6.8, 22.0], [0.95, 1.61, 22.48], [2.84, 9.29, 22.59], [0.95, 4.11, 23.07], [0.95, 9.56, 24.29], [2.84, 3.84, 24.77], [0.95, 7.08, 24.68], [2.84, 1.32, 25.48], [2.84, 6.75, 26.37], [0.95, 1.44, 27.24], [2.84, 9.25, 27.23], [0.95, 3.84, 27.85], [0.95, 9.19, 29.0], [2.84, 3.67, 29.67], [0.95, 6.7, 28.6], [2.84, 6.16, 30.19], [2.83, 7.72, 42.91], [0.94, 6.47, 42.86], [0.94, 3.51, 42.86], [0.94, 4.99, 41.14], [2.84, 3.65, 41.12], [2.84, 6.33, 41.12], [2.84, 7.72, 39.29], [0.94, 6.38, 39.27], [0.94, 3.6, 39.28], [0.94, 4.99, 37.45], [2.84, 3.65, 37.45], [2.84, 6.33, 37.45], [2.84, 7.83, 35.62], [0.94, 6.58, 35.72], [0.94, 3.4, 35.73], [0.94, 4.97, 34.14], [2.84, 3.63, 33.87], [2.84, 6.31, 33.95], [2.84, 7.5, 31.99], [0.94, 6.21, 32.22], [0.94, 3.79, 32.17], [2.83, 2.27, 42.91], [0.94, 1.02, 42.86], [0.94, 8.96, 42.86], [0.94, 10.44, 41.14], [2.84, 9.1, 41.12], [2.84, 0.88, 41.12], [2.84, 2.26, 39.29], [0.94, 0.93, 39.27], [0.94, 9.06, 39.28], [0.94, 10.44, 37.45], [2.84, 9.11, 37.45], [2.84, 0.87, 37.45], [2.84, 2.15, 35.6], [0.94, 0.83, 35.54], [0.94, 9.16, 35.53], [0.94, 10.46, 33.52], [2.84, 9.09, 33.69], [2.84, 0.94, 33.62], [2.84, 2.5, 31.82], [0.94, 1.15, 31.91], [0.94, 8.82, 31.93]], "largest_force_eV_per_A": 0.032}, "notes_on_the_results": {"warnings": ["The calculated cell of GeSe differs in shape from its measured one by over 5%, so the fit and the strains may not be the real crystal's."]}, "run_times": ["structure search with the learned potential PET-MAD and D3 (82 atoms): 255 s on 16 vCPUs (AMD EPYC).", "r²SCAN+rVV10 potentials and edges of a bulk crystal in our DFT code (8 atoms): 7 s on 16 vCPUs (AMD EPYC).", "HSE06 band edges of a bulk crystal in our DFT code (8 atoms): 10 s on 16 vCPUs (AMD EPYC).", "r²SCAN+rVV10 relaxation of a slab in our DFT code, 3 runs (40 to 82 atoms): 49 to 170 s each on 16 vCPUs (AMD EPYC, Intel Xeon).", "r²SCAN+rVV10 single point of a slab in our DFT code, 3 runs (40 to 82 atoms): 27 to 304 s each on 16 vCPUs (AMD EPYC, Intel Xeon)."]}